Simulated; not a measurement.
{"series": "Na in the voids of amorphous equal alloys of Zr", "what_changes": "the other metal", "about": "These values are gathered from the members' own records, and the series may have further members that aren't given here. A pair of members is compared in the methods that have both. The methods disagree on it if two put it in opposite orders, each by more than any stated margin, and it's otherwise too close to tell if one is within that margin. Signs are counted likewise. A percentage is null where the mean size is within the margin. Agreement between methods doesn't show that they're right.", "quantities": [{"quantity": "the mean solution energy of an extra atom that was put into a void, against its element, in eV", "methods_and_checks": ["Plane-wave PAW DFT, on paths that a learned potential proposed, in cells of 100 to 120 atoms that learned potentials quenched. The other methods are single points on them, and PBEsol's and RPBE's are scaled to their own volumes. This missed its check. In 16 scored cases in glasses of metals alone, the main method's mean barrier was on average 48% from the measured activation energy of diffusion (Hahn et al., 1987; Dörner and Mehrer, 1991; Sharma et al., 1994; Faupel et al., 2003; Rigoni et al., 2024), and too low in all, where our mark was 20%. So these single hops' barriers and rates shouldn't be taken for those of long-range diffusion. Changes between guests in one glass were off by a mean of 0.18 eV, or 65% of their measured size, and 8 of the 8 over 0.3 eV had the right sign. Ag's mean barrier in CuZr was 32% over a doubtful measurement that we had set aside beforehand. No solution energy was checked. Sites differ, so in nitrides and carbides a case's mean solution energy has a standard error of about 0.24 eV (34% of its typical size), and its mean barrier one of 0.23 eV (18%). In other hosts those are 0.16 eV (26%) and 0.18 eV (16%)."], "members": [{"member": "amorphous Co₅₀Zr₅₀"}, {"member": "amorphous Ni₅₀Zr₅₀", "note": "In 4 of 6 places it took a host atom's site.", "r²SCAN": 2.12, "PBEsol": 2.22, "RPBE": 2.1}, {"member": "amorphous Cu₅₀Zr₅₀", "note": "In 3 of 6 places it took a host atom's site.", "r²SCAN": 1.9, "PBEsol": 2.0, "RPBE": 1.88}, {"member": "amorphous Ru₅₀Zr₅₀", "note": "In 3 of 6 places it took a host atom's site.", "r²SCAN": 1.93, "PBEsol": 1.97, "RPBE": 1.94}]}, {"quantity": "the mean barrier of the lowest single hop that was found from where it came to rest, in eV", "methods_and_checks": ["Plane-wave PAW DFT, on paths that a learned potential proposed, in cells of 100 to 120 atoms that learned potentials quenched. The other methods are single points on them, and PBEsol's and RPBE's are scaled to their own volumes. This missed its check. In 16 scored cases in glasses of metals alone, the main method's mean barrier was on average 48% from the measured activation energy of diffusion (Hahn et al., 1987; Dörner and Mehrer, 1991; Sharma et al., 1994; Faupel et al., 2003; Rigoni et al., 2024), and too low in all, where our mark was 20%. So these single hops' barriers and rates shouldn't be taken for those of long-range diffusion. Changes between guests in one glass were off by a mean of 0.18 eV, or 65% of their measured size, and 8 of the 8 over 0.3 eV had the right sign. Ag's mean barrier in CuZr was 32% over a doubtful measurement that we had set aside beforehand. No solution energy was checked. Sites differ, so in nitrides and carbides a case's mean solution energy has a standard error of about 0.24 eV (34% of its typical size), and its mean barrier one of 0.23 eV (18%). In other hosts those are 0.16 eV (26%) and 0.18 eV (16%)."], "members": [{"member": "amorphous Co₅₀Zr₅₀"}, {"member": "amorphous Ni₅₀Zr₅₀", "note": "In 4 of 6 places it took a host atom's site.", "r²SCAN": 0.98, "PBEsol": 1.0, "RPBE": 0.92}, {"member": "amorphous Cu₅₀Zr₅₀", "note": "In 3 of 6 places it took a host atom's site.", "r²SCAN": 1.11, "PBEsol": 1.09, "RPBE": 1.0}, {"member": "amorphous Ru₅₀Zr₅₀", "note": "In 3 of 6 places it took a host atom's site.", "r²SCAN": 1.42, "PBEsol": 1.46, "RPBE": 1.38}]}, {"quantity": "the mean energy at that hop's top, against the guest's element, in eV", "methods_and_checks": ["Plane-wave PAW DFT, on paths that a learned potential proposed, in cells of 100 to 120 atoms that learned potentials quenched. The other methods are single points on them, and PBEsol's and RPBE's are scaled to their own volumes. This missed its check. In 16 scored cases in glasses of metals alone, the main method's mean barrier was on average 48% from the measured activation energy of diffusion (Hahn et al., 1987; Dörner and Mehrer, 1991; Sharma et al., 1994; Faupel et al., 2003; Rigoni et al., 2024), and too low in all, where our mark was 20%. So these single hops' barriers and rates shouldn't be taken for those of long-range diffusion. Changes between guests in one glass were off by a mean of 0.18 eV, or 65% of their measured size, and 8 of the 8 over 0.3 eV had the right sign. Ag's mean barrier in CuZr was 32% over a doubtful measurement that we had set aside beforehand. No solution energy was checked. Sites differ, so in nitrides and carbides a case's mean solution energy has a standard error of about 0.24 eV (34% of its typical size), and its mean barrier one of 0.23 eV (18%). In other hosts those are 0.16 eV (26%) and 0.18 eV (16%)."], "members": [{"member": "amorphous Co₅₀Zr₅₀"}, {"member": "amorphous Ni₅₀Zr₅₀", "note": "In 4 of 6 places it took a host atom's site.", "r²SCAN": 3.1, "PBEsol": 3.22, "RPBE": 3.03}, {"member": "amorphous Cu₅₀Zr₅₀", "note": "In 3 of 6 places it took a host atom's site.", "r²SCAN": 3.01, "PBEsol": 3.09, "RPBE": 2.88}, {"member": "amorphous Ru₅₀Zr₅₀", "note": "In 3 of 6 places it took a host atom's site.", "r²SCAN": 3.35, "PBEsol": 3.43, "RPBE": 3.32}]}]}